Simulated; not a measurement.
{"formula": "LaNiAlN", "space_group": "P4/nmm", "property": "Bader charges", "method": {"name": "r²SCAN, with Bader's analysis of the density", "program": "our DFT code", "known_error": "In our tests on over 100 crystals, our DFT code's and VASP's mean charges of an element differed by 0.01 e in the median, and by about 0.3 e at most, in perchlorates, where our DFT code's match a calculation with all the electrons."}, "notes": ["A Bader charge is not an oxidation state: in a salt it's usually smaller, and in an alloy it also counts how the atoms share the space.", "Our own script averages the atoms' charges, and gives any maximum of the density on a bond between two like atoms of a non-metal or metalloid to those atoms.", "Electrons between the atoms, as in an electride, count as an atom's unless the density has a maximum there."], "values": {"mean_charges_e": {"La": 1.74, "Ni": -1.5, "Al": 1.8, "N": -2.04}, "mean_basin_volumes_Å3": {"La": 20.1, "Ni": 20.8, "Al": 7.1, "N": 16.5}}, "structure": {"origin_choice": 2, "cell": {"a": 3.809, "c": 8.886}, "sites": [["La", "2c", 0.25, 0.25, 0.3536], ["Ni", "2a", 0.75, 0.25, 0], ["Al", "2c", 0.25, 0.25, 0.843], ["N", "2c", 0.25, 0.25, 0.6306]], "relaxed_in": "r²SCAN", "starting_structure": "a calculated one from the Alexandria database"}, "ground_state": {"method": "r²SCAN", "program": "our DFT code", "energy_above_hull_meV_per_atom": 108, "magnetic_order": "none"}, "run_times": {"this_property": ["Our DFT code, r²SCAN single point with Bader charges (8 atoms, 648 k-points): 24 s on 4 vCPUs (AMD EPYC)."]}}